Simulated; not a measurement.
{"formula": "CaMg14VO16", "space_group": "P4/mmm", "property": "orbital make-up of the electronic states", "method": {"name": "r²SCAN+U (U = 1 eV on V), with Löwdin's projections of the states", "program": "our DFT code", "known_error": "In our tests on eleven compounds of Cr to Ni, VASP's U, which acts on other orbitals than our DFT code's, gave the d states 1 to 9 points more of the valence edge, in one made the lowest empty state another band's, and moved the d states' centre up by up to 0.4 eV and the anion's p down by up to 0.6 in the five where those were compared, while another choice of orbitals often changes a share by 10 to 60% of itself."}, "notes": ["Our DFT code projects the states on free atoms' orbitals, made orthogonal by Löwdin's method, and our own script averages over energy, so counts and shares are approximate.", "A shell's centre is the mean energy of the middle 80% of its filled states, over all its element's atoms, and its marks are the means around their 10% and 90% points. Its count includes its share of the bonds, so a formally empty shell has one too.", "What a shell has below the lowest energy that is counted, as in the 2s bands of N, O and F, is left out, so its count can be short.", "Energies are from the valence-band top, and states are counted down to −12 eV. A shell may have gaps between its marks, so its centre is a mean and needn't be a level. Weight in a distant band can pull a mark far out, and the centre too.", "The U lowers the filled states of the shell that it acts on and raises the empty ones, so these figures depend on its size.", "The shares of the highest filled and the lowest empty state are means over any states that are degenerate with them. Those within 0.3 eV can differ, since a flatter band nearby can outweigh that state.", "The empty d shell of Ca is projected on for the shares, and not for the counts.", "The d shell of Ca is wide enough to take in part of the neighbours' states, so its weight in the filled states can be too high.", "The remaining notes are on the crystal's structure and ground state.", "In our tests on oxides, the gap in r²SCAN with a U missed measured ones by 0.5 eV on average, and was about as often too wide as too narrow.", "r²SCAN+U can choose the wrong magnetic order, or give one to a crystal that really has none."], "caution": "Some of these results are doubtful; see the notes after them.", "values": {"filled_shells": {"V 3d": {"electrons_per_atom": 3.6, "centre_eV": -1.04, "lower_mark_eV": -5.8, "upper_mark_eV": 0.0}, "O 2p": {"electrons_per_atom": 5.5, "centre_eV": -4.8, "lower_mark_eV": -6.7, "upper_mark_eV": -3.6}}, "shares_within_0.3_eV_of_the_valence_band_top_percent": {"V 3d": 86, "O 2p": 12, "the rest": 2}, "shares_within_0.3_eV_of_the_conduction_band_bottom_percent": {"O 2p": 3, "the rest": 97}, "shares_of_the_highest_filled_state_percent": {"V 3d": 86, "O 2p": 12, "the rest": 2}, "shares_of_the_lowest_empty_state_percent": {"the rest": 100}}, "structure": {"cell": {"a": 8.511, "c": 4.276}, "sites": [["Ca", "1a", 0, 0, 0], ["Mg", "2f", 0, 0.5, 0], ["Mg", "4j", 0.2529, 0.2529, 0], ["Mg", "4m", 0.2559, 0, 0.5], ["Mg", "4o", 0.2497, 0.5, 0.5], ["V", "1c", 0.5, 0.5, 0], ["O", "1b", 0, 0, 0.5], ["O", "1d", 0.5, 0.5, 0.5], ["O", "2e", 0, 0.5, 0.5], ["O", "4k", 0.2504, 0.2504, 0.5], ["O", "4l", 0.2633, 0, 0], ["O", "4n", 0.2475, 0.5, 0]], "relaxed_in": "r²SCAN+U (U = 1 eV on V)", "starting_structure": "a calculated one from the Materials Project"}, "ground_state": {"method": "r²SCAN+U", "program": "our DFT code", "energy_above_hull_meV_per_atom": 43, "magnetic_order": "antiferromagnetic"}, "notes_on_the_results": {"notes": ["The rest of the states lies in shells that aren't named, such as most elements' outer s, or in no orbital, as between the atoms. At the conduction-band bottom it is so large that the named shells are a poor description. Most metals' empty p shells aren't projected on, so their neighbours' counts and shares take in part of that weight.", "The remaining notes are on the crystal's structure and ground state.", "The lowest calculated mixture of competing phases rests on the fitted energy of V, with which that metal's compounds are usually off by 0.1 eV for each of its atoms, and seldom by over 0.3. Alloys and other metal-rich compounds of V are left out in r²SCAN+U, and one of them might lower the mixture."]}, "run_times": {"this_property": ["Our DFT code, r²SCAN+U single point with density of states, 2 runs (64 atoms, 48 k-points, 448-point k-mesh for the density of states, spin-polarised): 3.6 to 3.7 min each on 16 vCPUs (AMD EPYC).", "Of these, the runs added for the analysis of the shells (methods run: r²SCAN+U) used 59 vCPU-minutes.", "Of these, the runs added for the analysis of the band edges (methods run: r²SCAN+U) used 58 vCPU-minutes.", "A calculation may also rest on runs that weren't added for it."]}}